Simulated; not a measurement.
{"material": "amorphous SiO₂/largely crystalline HfO₂ with an oxide layer of Rb", "family": "dipole layers between amorphous silica and largely crystalline hafnia", "design": {"dopant": "Rb", "codopant": null, "share": 50}, "added_cations_1e14_per_cm2": {"Rb": 7.26}, "method": "Learned potentials made this structure. NEP89 quenched the two films, and PET-MAD relaxed them, and then, with every mass set to 25 u, melted the middle of the stack at 5000 K, held it at 3200 K for 4.5 ps, cooled it to 1400 K in 9 ps and then to 100 K, and relaxed it. r²SCAN at 500 eV (PAW, Γ point, dipole correction) then relaxed it for up to 12 steps, towards 0.12 eV/Å. Atoms tagged 0 stayed where the potentials put them, and those tagged 2 moved as one body. The undoped stacks' and crystalline oxides' values were calculated beforehand in the DFT code, with the same PAW files. A threshold shift is the vacuum step of a blank, which is the same stack with a layer of HfO₂, less this stack's.", "check_against_measurements": "This method missed its check: for six elements, differences between mean shifts were 0.32 V off, where 0.25 was allowed and predicting no change gives 0.44. That supports a large change's direction, and not its size. The other quantities are unchecked. No measured shift was compared for Rb.", "limits": "There is no silicon channel, gate metal or fixed charge, and the layer was put at the interface by hand. The potentials have no explicit long-range electrostatics. PET-MAD's energies favour large dipoles more than r²SCAN's do, so it probably exaggerates differences between layers. The slab's free faces can set its gap. The melt's height is fixed by an assumed volume for each oxide, which the added thickness mostly repeats.", "note": "This is one small glass. Its step scatters from glass to glass by 0.6 to 1.2 V, depending on the layer, so only the mean of many is a prediction. A state's shares are as the DFT code divides it among the atoms, and another division would give other shares.", "zero_of_the_shifts": "The blank only adds HfO₂ to HfO₂, which should shift nothing, yet its vacuum step lies 0.26 ± 0.05 V from that of the stack with no layer, for an unknown cause. So the zero of these shifts is unsure by about that much, and those from the blank were mostly more negative than the measured ones.", "threshold_shift_of_all_cells_V": {"mean": -2.166, "standard_error": 0.126, "cells": 112, "mean_from_the_stack_with_no_layer": -1.906}, "r2SCAN": {"vacuum_step_hafnia_less_silica_eV": -0.889, "slab_gap_eV": 3.894, "highest_filled_state_shares": {"O": 0.94, "Si": 0.05, "Hf": 0.0, "Rb": 0.01}, "lowest_empty_state_shares": {"O": 0.46, "Si": 0.02, "Hf": 0.26, "Rb": 0.26}, "threshold_shift_V": -0.787, "largest_force_left_eV_per_angstrom": 0.071, "dopants": {"Rb": {"effective_coordination_number": 5.22, "oxygen_bond_angstrom": 2.894, "share_of_its_oxygens_on_Si": 0.65, "share_of_its_oxygens_on_Hf": 0.39}}, "Si_O_Si_bridges": 46, "oxygens_on_one_Si": 5, "O_O_bonds": 0}, "structure_from_the_learned_potentials": {"cell_angstrom": [10.5, 10.5, 29.0], "elements": "O O O O Si O O Si Si Si O O Si O O O O Si Si O O O O O Si Si O Si O O O O O Si Si Si O Si Si Si Si O O O O O O Si O O O O O O O O O O Si Si Si O O Si O O Si O O O Si O O O Hf O O Hf O O O Hf O O Hf O Hf Hf O O O O Hf Hf Hf O O O Hf Hf O O O O O O O Hf Hf Hf Hf O O Hf Hf O O O O Hf O O Hf Hf O Hf O Hf O O O Hf O O O O O O Hf O O O O O Rb O Rb O O Rb Rb Rb O Rb Rb Rb", "tags": "010010111110011101101110100110101000000001110010011010100001000001101110212112121222212221121112211222222211111112221111121121121212121222221211111111111111", "positions_angstrom": [[6.782, 2.084, 7.288], [7.011, 7.495, 10.372], [2.41, 1.189, 8.085], [6.141, 0.869, 5.048], [2.481, 5.793, 14.924], [6.708, 7.78, 6.317], [3.048, 5.675, 11.78], [0.212, 2.93, 10.864], [10.104, 4.876, 9.528], [6.38, 8.083, 11.801], [5.797, 0.267, 16.371], [4.824, 8.987, 5.169], [7.979, 6.825, 6.735], [5.504, 9.466, 11.403], [4.728, 6.039, 9.76], [9.17, 8.785, 10.429], [10.348, 5.186, 7.97], [2.275, 0.756, 9.604], [8.476, 7.523, 9.696], [9.706, 1.882, 7.69], [1.122, 1.728, 10.22], [5.271, 6.927, 12.176], [0.91, 4.448, 10.436], [5.014, 4.557, 7.485], [6.092, 0.468, 11.188], [10.426, 5.354, 6.355], [1.465, 5.712, 5.903], [2.795, 4.546, 12.922], [1.989, 9.599, 9.283], [2.702, 5.34, 8.18], [9.356, 3.469, 9.932], [10.083, 3.88, 5.798], [10.383, 2.721, 12.383], [9.359, 0.531, 8.525], [7.016, 2.098, 5.675], [4.957, 0.007, 5.776], [5.346, 5.989, 5.226], [6.513, 0.741, 8.145], [1.21, 9.049, 7.808], [5.143, 7.518, 5.836], [9.977, 2.309, 6.144], [9.33, 6.183, 10.15], [10.041, 10.031, 12.567], [1.458, 4.953, 13.806], [9.336, 6.486, 5.859], [7.905, 10.429, 8.164], [3.508, 1.156, 10.577], [2.366, 6.455, 7.053], [0.948, 1.643, 5.809], [7.615, 0.339, 11.774], [6.104, 1.005, 9.658], [7.331, 5.355, 6.924], [7.303, 8.283, 13.049], [8.602, 1.874, 5.335], [3.961, 3.5, 9.664], [1.222, 7.476, 7.599], [6.362, 3.542, 5.275], [3.753, 7.246, 6.699], [2.174, 0.802, 6.489], [4.634, 5.713, 11.353], [5.979, 4.816, 6.205], [10.334, 9.829, 8.084], [5.356, 10.391, 7.374], [4.13, 4.898, 8.801], [1.809, 9.721, 6.461], [3.016, 3.058, 12.318], [4.207, 2.713, 11.134], [3.577, 0.885, 5.669], [9.386, 0.769, 10.112], [5.167, 4.217, 11.681], [9.096, 10.194, 11.326], [8.545, 7.534, 8.054], [7.598, 5.597, 22.125], [7.587, 6.961, 18.312], [2.346, 6.716, 22.422], [2.304, 6.964, 20.236], [9.309, 4.258, 20.167], [9.348, 1.465, 22.423], [5.904, 1.726, 20.223], [7.595, 8.123, 21.933], [0.408, 9.782, 18.22], [4.096, 4.132, 23.522], [4.088, 2.876, 21.939], [5.846, 8.089, 23.885], [2.345, 1.467, 22.423], [9.35, 6.983, 20.269], [5.848, 6.715, 22.417], [4.095, 9.382, 23.52], [2.348, 5.282, 23.952], [7.815, 9.74, 18.198], [0.543, 6.996, 18.264], [0.593, 8.123, 21.936], [2.126, 0.609, 18.197], [9.34, 0.441, 18.809], [0.603, 3.144, 19.835], [5.849, 5.281, 23.945], [0.594, 2.873, 21.941], [5.66, 9.378, 19.449], [4.066, 8.182, 19.826], [5.847, 1.465, 22.422], [9.347, 2.838, 23.893], [2.344, 8.089, 23.891], [5.846, 0.029, 23.948], [2.347, 0.031, 23.95], [4.096, 0.35, 22.13], [7.596, 2.873, 21.938], [2.245, 5.259, 16.416], [9.304, 5.675, 18.746], [5.854, 5.595, 18.734], [7.573, 3.086, 19.835], [7.576, 8.372, 19.735], [5.851, 4.238, 20.175], [7.736, 1.768, 18.265], [0.596, 9.378, 23.52], [7.597, 9.377, 23.519], [9.347, 0.028, 23.95], [7.584, 4.503, 18.263], [5.864, 6.956, 20.295], [2.376, 4.227, 19.879], [6.068, 0.507, 18.209], [9.353, 9.465, 20.19], [7.597, 0.348, 22.131], [2.324, 5.622, 18.414], [4.111, 2.946, 19.769], [9.345, 8.086, 23.888], [0.636, 8.359, 19.734], [4.271, 4.351, 18.202], [7.598, 4.131, 23.518], [0.441, 4.513, 18.258], [9.345, 5.28, 23.947], [4.131, 6.902, 18.272], [0.597, 4.13, 23.525], [9.331, 1.747, 20.343], [5.845, 2.84, 23.89], [0.427, 1.821, 18.291], [0.597, 0.346, 22.13], [0.598, 5.595, 22.132], [2.345, 2.84, 23.895], [9.348, 6.714, 22.418], [4.088, 8.125, 21.936], [4.096, 1.458, 18.345], [4.095, 5.599, 22.131], [2.446, 7.344, 14.701], [2.157, 0.628, 16.304], [4.292, 2.503, 15.704], [5.402, 1.759, 11.931], [0.354, 3.098, 15.728], [2.556, 9.411, 19.385], [3.771, 4.936, 14.229], [0.497, 8.746, 15.727], [4.998, 8.3, 15.112], [0.953, 7.513, 11.804], [2.28, 1.745, 20.225], [7.75, 3.586, 12.211], [1.822, 0.713, 13.126], [7.889, 10.386, 14.528]]}, "structure_after_r2SCAN": {"cell_angstrom": [10.5, 10.5, 29.0], "elements": "O O O O Si O O Si Si Si O O Si O O O O Si Si O O O O O Si Si O Si O O O O O Si Si Si O Si Si Si Si O O O O O O Si O O O O O O O O O O Si Si Si O O Si O O Si O O O Si O O O Hf O O Hf O O O Hf O O Hf O Hf Hf O O O O Hf Hf Hf O O O Hf Hf O O O O O O O Hf Hf Hf Hf O O Hf Hf O O O O Hf O O Hf Hf O Hf O Hf O O O Hf O O O O O O Hf O O O O O Rb O Rb O O Rb Rb Rb O Rb Rb Rb", "tags": "010010111110011101101110100110101000000001110010011010100001000001101110212112121222212221121112211222222211111112221111121121121212121222221211111111111111", "positions_angstrom": [[6.782, 2.084, 7.288], [6.994, 7.488, 10.379], [2.41, 1.189, 8.085], [6.141, 0.869, 5.048], [1.876, 5.937, 14.513], [6.708, 7.78, 6.317], [2.988, 5.724, 11.527], [0.132, 2.869, 10.807], [10.088, 4.868, 9.524], [6.341, 8.086, 11.793], [4.862, 0.152, 15.858], [4.824, 8.987, 5.169], [7.979, 6.825, 6.735], [5.454, 9.463, 11.385], [4.816, 6.016, 9.724], [9.116, 8.812, 10.41], [10.348, 5.186, 7.97], [2.255, 0.746, 9.594], [8.459, 7.523, 9.699], [9.706, 1.882, 7.69], [1.074, 1.69, 10.174], [5.226, 6.926, 12.162], [0.881, 4.376, 10.418], [5.014, 4.557, 7.485], [6.018, 0.479, 11.17], [10.426, 5.354, 6.355], [1.465, 5.712, 5.903], [2.491, 4.636, 12.626], [1.987, 9.588, 9.277], [2.702, 5.34, 8.18], [9.308, 3.466, 9.868], [10.083, 3.88, 5.798], [10.253, 2.644, 12.308], [9.359, 0.531, 8.525], [7.016, 2.098, 5.675], [4.957, 0.007, 5.776], [5.346, 5.989, 5.226], [6.513, 0.741, 8.145], [1.21, 9.049, 7.808], [5.143, 7.518, 5.836], [9.977, 2.309, 6.144], [9.335, 6.191, 10.142], [9.954, 10.026, 12.567], [1.047, 5.123, 13.245], [9.336, 6.486, 5.859], [7.905, 10.429, 8.164], [3.475, 1.153, 10.571], [2.366, 6.455, 7.053], [0.948, 1.643, 5.809], [7.541, 0.355, 11.751], [6.063, 1.011, 9.644], [7.331, 5.355, 6.924], [7.257, 8.289, 13.045], [8.602, 1.874, 5.335], [3.96, 3.493, 9.644], [1.222, 7.476, 7.599], [6.362, 3.542, 5.275], [3.753, 7.246, 6.699], [2.174, 0.802, 6.489], [4.607, 5.718, 11.314], [5.979, 4.816, 6.205], [10.334, 9.829, 8.084], [5.356, 10.391, 7.374], [4.13, 4.898, 8.801], [1.809, 9.721, 6.461], [2.859, 3.109, 12.198], [4.135, 2.73, 11.129], [3.577, 0.885, 5.669], [9.338, 0.786, 10.112], [5.074, 4.221, 11.715], [9.022, 10.211, 11.327], [8.545, 7.534, 8.054], [6.655, 5.524, 21.555], [6.628, 6.88, 17.726], [1.403, 6.643, 21.852], [1.368, 6.888, 19.666], [8.365, 4.185, 19.585], [8.405, 1.392, 21.853], [4.984, 1.645, 19.669], [6.653, 8.05, 21.363], [-0.52, 9.705, 17.621], [3.153, 4.06, 22.952], [3.145, 2.803, 21.369], [4.904, 8.016, 23.315], [1.403, 1.395, 21.853], [8.385, 6.906, 19.69], [4.905, 6.642, 21.847], [3.152, 9.309, 22.95], [1.406, 5.209, 23.382], [6.881, 9.646, 17.638], [-0.417, 6.926, 17.715], [-0.35, 8.05, 21.366], [1.191, 0.545, 17.65], [8.409, 0.358, 18.239], [-0.342, 3.067, 19.262], [4.906, 5.208, 23.376], [-0.349, 2.801, 21.371], [4.73, 9.293, 18.912], [3.138, 8.11, 19.267], [4.904, 1.392, 21.852], [8.404, 2.765, 23.324], [1.401, 8.017, 23.321], [4.903, -0.044, 23.378], [1.404, -0.042, 23.38], [3.153, 0.278, 21.56], [6.653, 2.8, 21.368], [1.309, 5.381, 15.895], [8.364, 5.591, 18.171], [4.908, 5.51, 18.181], [6.635, 3.002, 19.262], [6.65, 8.278, 19.166], [4.908, 4.154, 19.612], [6.792, 1.681, 17.686], [-0.347, 9.305, 22.95], [6.654, 9.305, 22.949], [8.404, -0.045, 23.38], [6.629, 4.415, 17.694], [4.932, 6.872, 19.731], [1.434, 4.144, 19.346], [5.12, 0.42, 17.694], [8.43, 9.392, 19.617], [6.654, 0.275, 21.562], [1.382, 5.57, 17.906], [3.166, 2.879, 19.217], [8.403, 8.014, 23.318], [-0.3, 8.294, 19.151], [3.308, 4.28, 17.652], [6.655, 4.058, 22.948], [-0.471, 4.446, 17.7], [8.403, 5.208, 23.378], [3.215, 6.836, 17.717], [-0.346, 4.057, 22.955], [8.385, 1.67, 19.77], [4.903, 2.768, 23.32], [-0.517, 1.748, 17.723], [-0.346, 0.274, 21.56], [-0.344, 5.522, 21.562], [1.402, 2.767, 23.325], [8.406, 6.641, 21.848], [3.145, 8.052, 21.366], [3.183, 1.383, 17.831], [3.153, 5.526, 21.561], [1.95, 7.488, 14.296], [1.316, 0.698, 15.784], [3.62, 2.546, 15.287], [5.335, 1.773, 11.924], [-0.206, 3.036, 15.063], [1.626, 9.32, 18.804], [3.266, 5.075, 14.057], [-0.405, 8.582, 15.027], [4.638, 7.989, 14.965], [1.049, 7.711, 11.526], [1.331, 1.663, 19.651], [7.686, 3.663, 12.063], [1.841, 0.498, 13.096], [7.25, 10.552, 14.513]]}, "run_times": ["melt and quench of 2 cells with the learned potential PET-MAD, 64 runs (156 atoms): 2,021 to 5,232 s each on 4 vCPUs (AMD EPYC, Intel Xeon).", "r²SCAN relaxation, 121 runs (156 atoms): 140 to 1,164 s each on 16 vCPUs (AMD EPYC, Intel Xeon).", "HSE06 single point, 4 runs (156 atoms): 389 to 1,005 s each on 16 vCPUs (AMD EPYC, Intel Xeon)."]}